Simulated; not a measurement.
{"formula": "La2Co3Ga", "space_group": "Fmmm", "property": "relaxed structure and formation energy", "method": {"name": "r²SCAN", "program": "dft", "known_error": "On magnetic metals in our tests, it missed measured formation enthalpies by 0.08 eV per atom and volumes by 2% on average. Its competing phases and elements may have used any of our builds. Put on one zero, their energies agreed within 0.13 meV per atom in nine of ten, but about one magnetic run in fifty ended in another state."}, "notes": ["A learned potential took the relaxation's first steps, and DFT finished it. No distortion of lower symmetry was looked for, except any that an order of spins or orbitals brings, so the crystal may be unstable against one.", "The hull is built from a list of measured and predicted phases of these elements, in the same method. Most of those were relaxed by a learned potential and then loosely by DFT, which in a few left the potential's cell as it was.", "In our tests the cohesive energies of 22 transition metals missed by 0.4 eV per atom on average, and a compound carries its elements' errors in proportion.", "The states at the Fermi level are averaged over about 0.1 eV.", "A label such as La1 counts that element's sites, in the structure's order.", "The formation energy is relative to double hcp La, ferromagnetic fcc Co (lower in r²SCAN than its usual form) and α-Ga.", "Our list of phases has no other structure of this formula, so none was compared.", "r²SCAN puts the magnetic metals Cr, Fe and Co too low in energy beside many of their compounds, so one that has been made can seem unstable, most of all where that element is among its competing phases. In our tests, the formation energies of CoSb, Co₂P, Zr₂Co, HfCo₂, FeGe, FeSi and Cr₃Si lay about 0.1 to 0.2 eV per atom above measured ones, but those of Pt's alloys with Cr or Fe (CrPt₃, FePt, FePt₃ and Fe₃Pt) lay about as far below.", "r²SCAN can give a metal moments that are too large, or that the real one lacks, and can choose the wrong order."], "values": {"formation_energy_eV_per_atom": -0.112, "energy_above_hull_meV_per_atom": 144, "cohesive_energy_eV_per_atom": 4.26, "band_gap_eV": 0.0, "states_at_fermi_level_per_eV_per_atom": 0.66, "unenhanced_sommerfeld_coefficient_mJ_per_K2_per_mol_of_atoms": 1.55, "density_g_per_cm3": 7.01, "volume_Å3_per_atom": 20.69, "magnetic_order": "antiferromagnetic", "kind_of_order_is_decided_in_this_method": true, "net_moment_μB_per_formula_unit": 0.0, "dimensions_of_bonding": 3, "is_polar": false, "nearest_neighbours_Å": {"Co–Co": 2.24, "Co–Ga": 2.46, "La–Co": 3.08, "La–Ga": 3.2}, "neighbours": {"La1": "4 Ga at 3.20 Å and 8 Co (4 at 3.23 and 4 at 3.24 Å)", "La2": "10 Co (4 at 3.08, 2 at 3.10 and 4 at 3.25 Å) and 2 Ga at 3.21 Å", "Co1": "2 Co at 2.24 Å (119° apart), 1 Ga at 2.48 Å and 6 La (2 at 3.10 and 4 at 3.23 Å)", "Co2": "2 Co at 2.24 and 2.25 Å, 1 Ga at 2.46 Å and 6 La (2 at 3.08, 2 at 3.24 and 2 at 3.25 Å)", "Ga": "3 Co (2 at 2.46 and 1 at 2.48 Å) and 6 La (4 at 3.20 and 2 at 3.21 Å)"}, "lowest_mixture_of_other_formulas": [{"formula": "LaCo13", "space_group": "Fm-3c", "share_of_atoms": 0.467, "formation_energy_eV_per_atom": -0.012, "structure_is_from": "the Materials Project"}, {"formula": "La5Ga3", "space_group": "P4/ncc", "share_of_atoms": 0.444, "formation_energy_eV_per_atom": -0.557, "structure_is_from": "the Materials Project"}, {"formula": "LaCo3", "space_group": "R-3m", "share_of_atoms": 0.089, "formation_energy_eV_per_atom": -0.036, "structure_is_from": "Alexandria"}], "energy_above_that_mixture_meV_per_atom": 144}, "structure": {"cell": {"a": 8.126, "b": 8.626, "c": 14.167}, "sites": [["La", "8f", 0.25, 0.25, 0.25], ["La", "8h", 0, 0.2465, 0], ["Co", "8i", 0, 0, 0.1596], ["Co", "16n", 0.2375, 0, 0.0794], ["Ga", "8i", 0, 0, 0.3345]], "relaxed_in": "r²SCAN", "before_relaxation": {"source": "a calculated one from the Alexandria database", "space_group": "Fmmm", "cell": {"a": 8.1, "b": 8.581, "c": 14.07}, "sites": [["La", "8f", 0.25, 0.25, 0.25], ["La", "8h", 0, 0.2492, 0], ["Co", "8i", 0, 0, 0.1602], ["Co", "16n", 0.2394, 0, 0.0799], ["Ga", "8i", 0, 0, 0.3335]]}}, "run_times": {"relaxation_and_ground_state": ["The learned potential PET-OMat, first guess at the structure, which DFT may not use (12 atoms): 11 s on 4 vCPUs (AMD EPYC).", "r²SCAN single point, 10 runs (12 atoms): from 26 s (36 k-points, spin-polarised) to 3.7 min (147 k-points, spin-polarised, light settings) on 4 vCPUs (Intel Xeon), summing to 15 min.", "r²SCAN single point, 19 runs (spin-polarised): from 9 s (12 atoms, 147 k-points, light settings) to 48 s (24 atoms, 72 k-points, light settings) on 16 vCPUs, summing to 7.5 min.", "r²SCAN relaxation, 2 runs (spin-polarised, 5 steps): 18 s (12 atoms, 189 k-points) and 29 s (24 atoms, 96 k-points) on 16 vCPUs (AMD EPYC).", "r²SCAN single point (12 atoms, 147 k-points, spin-polarised, light settings): 2.1 min on 16 vCPUs (AMD EPYC).", "r²SCAN single point with band energies (24 atoms, 180 k-points, bands at 100 k-points, spin-polarised): 90 s on 16 vCPUs (AMD EPYC).", "Together these used 4.2 vCPU-hours."]}}